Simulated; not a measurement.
{"formula": "Li2Pt3B", "space_group": "P4_332", "property": "sound speeds, the Debye temperature, and rough estimates of the thermal conductivity", "method": {"name": "Christoffel's equation for sound, starting from the crystal as relaxed in r²SCAN", "program": "dft", "in_general": "The elastic constants, from strained cells in the ground state's own method, give the speeds and the Debye temperature. Cahill's model gives the conductivity of a glass, and Slack's formula a rough one for the crystal, with no scattering calculated and the anharmonicity guessed from Poisson's ratio. In our test on 51 measured crystals, with r²SCAN's elastic constants, Slack's was typically off by a factor of 2.6, either way. The ground state's own program gives the stresses. Our own scripts fit the elastic constants to them, and apply the published formulas."}, "structure": {"cell": {"a": 6.788}, "sites": [["Li", "8c", 0.4466, 0.4466, 0.4466], ["Pt", "12d", 0.125, 0.688, 0.562], ["B", "4a", 0.125, 0.125, 0.125]], "relaxed_in": "r²SCAN", "starting_structure": "a measured one from the Crystallography Open Database"}, "values": {"longitudinal_sound_speed_of_a_polycrystal_in_km/s": null, "shear_sound_speed_of_a_polycrystal_in_km/s": null, "Debye_mean_of_the_sound_speeds_in_km/s": null, "highest_sound_speed_in_any_direction_in_km/s": null, "lowest_sound_speed_in_any_direction_in_km/s": null, "acoustic_impedance_of_a_polycrystal_in_MRayl": null, "Debye_temperature_from_the_elastic_constants_in_K": null, "least_lattice_thermal_conductivity_at_300_K_by_Cahill's_model_in_W/(m_K)": null, "lattice_thermal_conductivity_at_300_K_by_Slack's_formula_in_W/(m_K)": null}, "notes_on_the_results": {"notes": ["Sound, from the elastic constants by the DFT code's r²SCAN: not settled. Two cells with opposite strains lie on average 7.25 meV per atom lower than they would if their stress were linear in the strain, so the stresses give no reliable elastic constants. That happens where a strain of that size tips the atoms towards another arrangement."]}, "run_times": {"this_calculation": ["r²SCAN relaxation in a fixed cell for the elastic constants, 3 runs (24 atoms, 10×10×10 k-mesh): from 41 s (2 steps) to 21 min (15 steps) on 16 vCPUs, summing to 34 min.", "r²SCAN single point for the elastic constants (24 atoms, 10×10×10 k-mesh): 16 s on 16 vCPUs (AMD EPYC).", "Together these used 9.2 vCPU-hours."]}}